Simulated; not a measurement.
{"formula": "Ba3Ca3As2P4", "space_group": "P-62m", "property": "band gap under pressure", "method": {"name": "r²SCAN+rVV10, from cells of slightly less and more volume with the shape and atoms relaxed, at 0 K", "program": "dft", "known_error": "In our tests of r²SCAN on nine mostly stiff crystals without moments, the gap's dE/d ln V was on average 1.0 eV from the measured one and its dE/dP 7 meV per GPa, though a soft crystal's error per GPa can be many times that."}, "caution": "Some of these results are doubtful; see the notes after them.", "values": {"gap_slope_with_pressure_meV_per_GPa": -0.1, "gap_slope_with_log_volume_eV": 0.0, "least_direct_gap_slope_with_log_volume_eV": 0.82, "hydrostatic_bulk_modulus_GPa": 46.9}, "structure": {"cell": {"a": 8.04, "c": 6.265}, "sites": [["Ba", "3f", 0.3693, 0, 0], ["Ca", "3g", 0.6833, 0, 0.5], ["As", "2e", 0, 0, 0.2076], ["P", "4h", "1/3", "2/3", 0.3211]], "relaxed_in": "r²SCAN+rVV10", "starting_structure": "a calculated one from the Open Quantum Materials Database"}, "ground_state": {"method": "r²SCAN+rVV10", "program": "dft", "energy_above_hull_meV_per_atom": 35, "band_gap_eV": 0.34, "magnetic_order": "none"}, "notes_on_the_results": {"notes": ["With 1% less and more volume (steps of 0.01 in ln V), and the shape and atoms relaxed, the pressure changes by +0.48 and −0.46 GPa, which is a bulk modulus of 46.9 GPa. Each 1% of volume changes a by 0.36% and c by 0.27%.", "The r²SCAN+rVV10 gap changes by 0 meV when squeezed and by 0 meV when stretched, so dE/d ln V is 0.00 eV and dE/dP is −0.1 meV per GPa.", "The least direct gap changes by −8 meV when squeezed and by +8 meV when stretched, so its dE/d ln V is 0.82 eV and its dE/dP is −17.5 meV per GPa.", "A slope of under 1 eV in the volume is within the method's error, so even its sign is unsure.", "The remaining notes are on the crystal's structure and ground state.", "In r²SCAN+rVV10, a gap as narrow as this crystal's is often half the real one, or less."]}, "run_times": {"this_property": ["r²SCAN+rVV10 relaxation in a fixed cell, 5 runs (12 atoms, 150 k-points): from 10 s (1 step) to 20 s (4 steps) on 16 vCPUs, summing to 73 s.", "r²SCAN+rVV10 single point with band energies, 3 runs (12 atoms, 80 k-points, bands at 28 k-points): 8 to 9 s each on 16 vCPUs (AMD EPYC), summing to 26 s.", "Together these used 26 vCPU-minutes."]}}